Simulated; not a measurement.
{"formula": "La2Hf2O5Te2", "space_group": "I4/mmm", "property": "Bader charges", "method": {"name": "r²SCAN+rVV10, with Bader's analysis of the density", "program": "our DFT code", "known_error": "In our tests on over 100 crystals, our DFT code's and VASP's mean charges of an element differed by 0.01 e in the median, and by about 0.3 e at most, in perchlorates, where our DFT code's match a calculation with all the electrons."}, "notes": ["Sites are numbered by element in the order of the structure's list, and are given only where an element's atoms differ by 0.05 e or more.", "A Bader charge is not an oxidation state: in a salt it's usually smaller, and in an alloy it also counts how the atoms share the space.", "Our own script averages the atoms' charges, and gives any maximum of the density on a bond between two like atoms of a non-metal or metalloid to those atoms.", "The values leave out spin–orbit coupling.", "The remaining notes are on the crystal's structure and ground state.", "The gap in r²SCAN+rVV10 is typically 20 to 30% too narrow, by our tests.", "With spin–orbit coupling a gap in r²SCAN+rVV10 is usually too narrow, so it needn't be nearer the real one than the gap without."], "values": {"mean_charges_e": {"La": 1.87, "Hf": 2.65, "O": -1.37, "Te": -1.1}, "charges_of_unlike_sites_e": {"O1": -1.28, "O2": -1.39}, "mean_basin_volumes_Å3": {"La": 19.5, "Hf": 11.3, "O": 16.6, "Te": 37.5}}, "structure": {"cell": {"a": 4.088, "c": 26.786}, "sites": [["La", "4e", 0, 0, 0.3509], ["Hf", "4e", 0, 0, 0.0719], ["O", "2a", 0, 0, 0], ["O", "8g", 0, 0.5, 0.0897], ["Te", "4e", 0, 0, 0.1998]], "relaxed_in": "r²SCAN+rVV10", "starting_structure": "a calculated one from the Alexandria database"}, "ground_state": {"method": "r²SCAN+rVV10", "program": "our DFT code", "energy_above_hull_meV_per_atom": 104, "magnetic_order": "none"}, "notes_on_the_results": {"notes": ["The basins leave out 2% of the cell, where the density is under 0.001 electrons per bohr³."]}, "run_times": {"this_property": ["Our DFT code, r²SCAN+rVV10 single point with Bader charges (11 atoms, 243 k-points): 26 s on 4 vCPUs (AMD EPYC)."]}}